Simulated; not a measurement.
{"title": "Cl₂ breaking the Ge–Ge dimer bond of (*Ge)₂(*GeBr)GeBr, on Ge(100)-(2×1), with one Br on each dimer atom", "sort": "cleavage of a dimer bond", "process": "chemical etching, by neutral molecules or atoms in a vacuum, with no ions, light or solvent", "equation": "(*Ge)₂(*GeBr)GeBr + Cl₂(g) → (*Ge)₂GeBrCl + *GeBrCl", "notation": "A star marks an atom that is bound to the rest of the solid, a dot a dangling bond, and (g) one molecule or atom in the gas.", "surface": "Ge(100)-(2×1), with one Br on each dimer atom. It was made from the H-ended face, with Br in place of each H.", "molecules": ["Cl₂, chlorine"], "series": [{"series": "A molecule breaks one of a surface atom's bonds (the proton's relay: none; the surface: Ge(100)-(2×1), with one Br on each dimer atom; the site: 1; the bond: to *GeBr (a dimer bond); the atom's end groups: Br; the atom's bonds to the solid: 3)", "what_changes": "the etchant", "here": "Cl₂"}, {"series": "A molecule breaks one of a surface atom's bonds (the etchant: Cl₂; the proton's relay: none; the atom's end groups: Br; the atom's bonds to the solid: 3; the kind of bond: one to the solid)", "what_changes": "the surface and its site", "here": "Ge(100)-(2×1), with one Br on each dimer atom; site 1; (*Ge)₂(*GeBr)GeBr; bond to *GeBr (a dimer bond)"}, {"series": "A molecule breaks one of a surface atom's bonds (the etchant: Cl₂; the proton's relay: none; the surface: Ge(100)-(2×1), with one Br on each dimer atom; the site: 1; the atom's end groups at first: Br; the kind of bond: one to the solid; the earlier steps' gas: Br₂)", "what_changes": "the number of earlier steps on that atom", "here": "0, (*Ge)₂(*GeBr)GeBr, bond to *GeBr (a dimer bond)"}], "method": {"slab": "The slab was cut from the bulk crystal, with 7 atomic layers and an H-capped back. The lowest 2 layers and their H are held. For this record DFT relaxed all but the 32 held atoms of the slab's 80 (Ge₅₆H₁₆Br₈), in a periodic cell of 11.31 by 11.31 Å at 90° (1.28 nm²) that is 30 Å high. The cell's sides and the held atoms' places were set beforehand, with our DFT code, another plane-wave PAW code.", "dft": "Plane-wave PAW DFT in VASP 6.6.1, with a cutoff of 500 eV, a 2×2 mesh of k-points shifted from Γ by 0.5 and 0.5 of a step, Gaussian smearing of 0.01 eV and a dipole correction. Each gas is one molecule in a box, at the same cutoff. The PAW datasets are VASP's Br_GW, Cl_h, Ge_GW, Ge_d and H_GW, whose projectors are applied in real space on slabs. Of an element's two, the one with the d shell as valence is for its atoms in the bonds that the search named, those that leave, those bound to N, O or F before the step, and a gas's. Structures were converged on r²SCAN+rVV10's own forces, to 0.03 eV/Å unless a doubt says otherwise, by our optimiser, in which a learned potential only chooses the next point. Each energy is then a single point from a fresh start, with its total moment held at a whole number. Where a closed shell on a slab had orbitals that polarise easily, or a narrow gap, a start with opposed moments was tried too, and a triplet if that won, if the gap was narrow or, in r²SCAN+rVV10, if one atom had filled and empty levels close together. A molecule with a small gap was tried at other total moments. Other methods began from r²SCAN+rVV10's moments, and on a slab kept an open shell's total. The lowest state is given, and that search can miss a lower one. The values in HSE06-D3(BJ), rev-vdW-DF2 and RPBE are such single points on r²SCAN+rVV10's structures, and not those methods' own minima or saddles. RPBE has no dispersion term, so can put a state that dispersion binds, as it does a large adsorbed molecule, far too high. Short launches in RPBE start each run, seed its spins, and print the charges of r²SCAN+rVV10's orbitals, which they then hold still. Their energies and forces, of which VASP can warn, aren't used. HSE06's exact exchange is on VASP's coarser grid (PRECFOCK = Fast), which by an estimate puts about 1% of such cases off by 0.02 to 0.05 eV, or over 10% of a small value.", "search": "Paths were searched with the potential PET-MAD (PET-MAD-S 1.6, learned from r²SCAN without spin), with D3(BJ) added. From 1 choice of reacting atoms it relaxed 96 poses with the bonds half made, tried to climb from 6 of them to saddles, and drove the bonds from 26 other starts, and found 1 path. 2 of the lowest paths were then tried in DFT. A path, or another reaction altogether, may exist. Beside those counts, a second search from 22 new starts, with another learned potential, offered DFT one further path. Paths that begin after some other reaction were refused. That was so for 24 of the first search's tries, so another reaction may come first. Products with no other broken bond were also sought from every side of the bond. In a further try DFT started again from 1 saddle of earlier searches, with the product at any like bond now counting. Of 1 start, none gave the step's new bonds with no other change, and 1 took the etchant to another atom or bond.", "zero_point_terms": "They are harmonic, from the vibrations of 10 atoms at and around the reacting bonds, with all the others held. DFT's are from central differences of 0.03 Å, which soften the turning of an X–H, so that a free H₂'s or HF's reads up to about 200i cm⁻¹. "}, "known_errors": ["Where 17 saddles from the same search were set against experiments, mostly for small molecules on silicon and metals, r²SCAN+rVV10's energy from the gas was off by 0.38 eV on average (70% of their mean size), and too low in 16. Against seven measured activation energies of eliminations from silanes, halodisilanes and germanes in the gas, r²SCAN+rVV10 with zero-point terms was off by 0.18 eV on average (8%), and missed our mark on the changes between like reactions (0.28 eV off, or about 100% of their mean size). On those molecules ωB97M-V (7%) and CCSD(T) (5%) met our marks. The highest step of one atom's removal didn't predict the measured activation energies of eight whole etches of Si and SiO₂, and missed our mark. Three of those, all by halogens or their atoms, had a stage for which no path to a stable product was found, and the other five were off by 0.8 eV on average (about 80%). These checks, and any counts of repeated searches, are from calculations in our DFT code, another code. The quickest 26 of 28 steps that were searched afresh in both codes had the same sort of outcome, though in one a search found only a part of the path. Their r²SCAN+rVV10 barriers and other energies differed by a mean 0.018 eV (under 2%), and by at most 0.05 eV but for two reaction energies (0.13 and 0.28 eV), whose searches probably found different products. The other 2 weren't compared.", "In a random 44 steps with a whole barrier, a harder search from another seed moved that by a mean 0.04 eV (3%), and lowered no highest saddle by over 0.05 eV, but in two it found only a barrier 0.3 or 0.5 eV (5 or 48%) higher. Of eight with a partial or stray path, it lowered one by 1.05 eV (75% of those barriers' mean). Of 11 with no barrier, it gave a saddle in one. ", "Energies are electronic ones, extrapolated to no smearing, with no zero-point, thermal or entropy terms and no spin–orbit coupling. They hold for this slab and coverage, and the slab's size wasn't varied for this case."], "doubts": ["In this step both of the molecule's halves form new bonds. A step in which one atom is taken and the rest escapes as a radical wasn't searched, and may be easier."], "reacting_bonds": {"mechanism_searched": "The reacting Ge atom gains Cl, and the Ge atom from which it parts gains Cl.", "where_the_product's_search_began": "directly", "bonds_to_form": ["Ge49–Cl81", "Ge52–Cl82"], "bonds_to_break": ["Cl81–Cl82", "Ge49–Ge52"]}, "outcome": "No path for this step was found, so the barrier is unknown. The search ended thus: “The etchant had already reacted where the path began.” The product is the lowest that a separate search with the potential found, relaxed by DFT. That was the first search's, and a lower one was then found. But a freer search for the etchant's first reaction there, which has a record of its own, did find a path on which this bond parts.", "values": [{"quantity": "barrier", "definition": "No path was found.", "eV": null}, {"quantity": "adsorption energy", "definition": "The energy of the adsorbed complex less that of the reactants apart. It's negative where the gas binds, before it reacts. Only places near the reacting sites were searched.", "eV": {"r²SCAN+rVV10": -0.21, "HSE06-D3(BJ)": -0.22, "rev-vdW-DF2": -0.22, "RPBE": 0.11}, "agreement": "The slab's 3 methods with dispersion agree on the sign, and span 0.01 eV, or 5% of r²SCAN+rVV10's value. RPBE, without dispersion, has the opposite sign to r²SCAN+rVV10.", "zero_point_term_to_add_eV": {"r²SCAN+rVV10": 0.01}}, {"quantity": "reaction energy", "definition": "The energy of the surface after the step less that of the reactants apart. It's negative where the step releases energy.", "eV": {"r²SCAN+rVV10": -1.16, "HSE06-D3(BJ)": -1.07, "rev-vdW-DF2": -1.18, "RPBE": 0.45}, "agreement": "The slab's 3 methods with dispersion agree on the sign, and span 0.11 eV, or 9% of r²SCAN+rVV10's value. RPBE, without dispersion, has the opposite sign to r²SCAN+rVV10.", "zero_point_term_to_add_eV": {"r²SCAN+rVV10": 0.04}}, {"quantity": "reaction energy to the lowest product found", "definition": "The same equation's energy, to the lowest product of a separate search over sites and conformers, which a learned potential proposed and DFT relaxed. No path to that product was calculated. This case's series take this value. Its route or site: directly. In it Ge49 is bonded to Cl81, Br73, Ge41, Ge42 and Cl82; Ge52 is bonded to Cl82, Br76, Ge44 and Ge45; Cl81 is bonded to Ge49; Cl82 is bonded to Ge52 and Ge49.", "eV": {"r²SCAN+rVV10": -1.29, "HSE06-D3(BJ)": -1.2, "rev-vdW-DF2": -1.32, "RPBE": 0.16}, "agreement": "The slab's 3 methods with dispersion agree on the sign, and span 0.12 eV, or 9% of r²SCAN+rVV10's value. RPBE, without dispersion, has the opposite sign to r²SCAN+rVV10."}], "states": {"about": "All of these are r²SCAN+rVV10's, unless a key names another method. An atom's number is its place in the cell, and a bonded neighbour is any atom within about 1.3 times the sum of the covalent radii, which at a saddle can be a mere contact. Energies count from the surface before the step, with any arriving gas far away. A slab's gap and edges are those of the whole thin slab at its k-points, surface states and underside included, so they aren't the material's own. Those points omit Γ, so they can overstate even the slab's gap, and serve only to compare states. Where a molecule has no bound empty level, its LUMO is a state of its box. The dipole is the whole cell's, and is positive where its positive end is on top. Bader's charges are left out where their basins were doubtful, and on a slab with covalent bonds between like atoms, where their signs can mislead. Hirshfeld's are on another scale, and are usually several times smaller. ", "in_order": [{"state": "the surface before the step", "is": "a minimum", "lengths_Å": {"Ge49–Ge52": 2.52}, "bonded_neighbours_Å": {"Ge49": "Br73 2.30, Ge42 2.45, Ge41 2.45, Ge52 2.52", "Ge52": "Br76 2.30, Ge44 2.45, Ge45 2.45, Ge49 2.52"}, "hirshfeld_charges_e": {"Ge49": 0.09, "Ge52": 0.09}, "gap_eV": {"r²SCAN+rVV10": 1.26, "HSE06-D3(BJ)": 1.64}, "band_edges_from_the_vacuum_eV": {"r²SCAN+rVV10": {"highest_filled": -6.05, "lowest_empty": -4.78}, "HSE06-D3(BJ)": {"highest_filled": -6.3, "lowest_empty": -4.66}}, "dipole_e_Å": -0.91}, {"state": "the arriving gas", "is": "a molecule of Cl₂", "lengths_Å": {"Cl81–Cl82": 1.99}, "bonded_neighbours_Å": {"Cl81": "Cl82 1.99", "Cl82": "Cl81 1.99"}, "hirshfeld_charges_e": {"Cl81": 0.0, "Cl82": 0.0}, "homo_lumo_gap_eV": {"r²SCAN+rVV10": 3.5, "HSE06-D3(BJ)": 4.8}}, {"state": "the adsorbed complex", "is": "a minimum off the path, the lowest that was found with the gas whole, which may lie at another site", "energy_eV": -0.21, "lengths_Å": {"Cl81–Cl82": 2.0, "Cl81–Br75": 3.19, "Cl81–Br76": 3.69}, "bonded_neighbours_Å": {"Br75": "Ge51 2.32", "Br76": "Ge52 2.30", "Cl81": "Cl82 2.00", "Cl82": "Cl81 2.00"}, "hirshfeld_charges_e": {"Br75": -0.07, "Br76": -0.08, "Cl81": -0.02, "Cl82": -0.02}, "gap_eV": {"r²SCAN+rVV10": 1.26, "HSE06-D3(BJ)": 1.63}, "dipole_e_Å": -0.99}, {"state": "the surface after the step", "is": "a minimum", "energy_eV": -1.16, "lengths_Å": {"Ge49–Cl81": 2.25, "Ge52–Cl82": 2.26, "Cl81–Cl82": 3.0, "Ge49–Ge52": 3.59}, "bonded_neighbours_Å": {"Ge49": "Cl81 2.25, Br73 2.27, Ge42 2.41, Ge41 2.52", "Ge52": "Cl82 2.26, Br76 2.27, Ge44 2.41, Ge45 2.52", "Cl81": "Ge49 2.25", "Cl82": "Ge52 2.26"}, "hirshfeld_charges_e": {"Ge49": 0.17, "Ge52": 0.17, "Cl81": -0.1, "Cl82": -0.1}, "gap_eV": {"r²SCAN+rVV10": 1.21, "HSE06-D3(BJ)": 1.58}, "band_edges_from_the_vacuum_eV": {"r²SCAN+rVV10": {"highest_filled": -6.07, "lowest_empty": -4.86}, "HSE06-D3(BJ)": {"highest_filled": -6.33, "lowest_empty": -4.75}}, "dipole_e_Å": -0.93}]}, "structures": {"about": "Positions in Å of the reacting groups and the atoms that hold them, with the vacuum along +z. The minima and saddles are r²SCAN+rVV10's. The slab is periodic in its plane, so two bonded atoms may be printed a cell apart.", "the surface before the step": "Ge41 4.30 4.18 14.03; Ge42 7.13 7.00 14.03; Ge44 7.00 1.47 14.03; Ge45 9.84 4.30 14.03; Ge49 6.18 5.13 15.28; Ge52 7.96 3.35 15.28; Br73 5.65 5.66 17.46; Br76 8.51 2.80 17.45", "the surface after the step": "Ge41 4.46 4.17 14.08; Ge42 7.17 7.24 13.93; Ge44 6.97 1.25 13.92; Ge45 9.68 4.33 14.08; Ge49 6.01 5.69 15.36; Ge52 8.14 2.80 15.35; Br73 4.49 6.60 16.79; Br76 9.66 1.89 16.78; Cl81 7.77 5.57 16.76; Cl82 6.38 2.92 16.75"}, "run_times": ["search for the step's paths with the learned potential PET-MAD and D3(BJ), 2 runs (82 atoms): 1,650 to 5,194 s each on 16 vCPUs (AMD EPYC).", "starts for a second search with the learned potential PET-MAD and D3(BJ), 2 runs (82 atoms): 172 to 182 s each on 8 vCPUs (AMD EPYC, Intel Xeon).", "searches for saddles and their ends with a learned potential, and not DFT, 2 runs (82 atoms): 115 to 142 s each on one shared H100.", "single points on a second search's paths with the learned potential PET-MAD and D3(BJ), 2 runs (82 atoms): 23 to 25 s each on 4 vCPUs (AMD EPYC, Intel Xeon).", "search for the lowest product with the learned potential PET-MAD and D3(BJ) (82 atoms): 172 s on 16 vCPUs (Intel Xeon).", "single points of a molecule or a capped cluster in HSE06-D3(BJ), ωB97M-V, r²SCAN+rVV10, in a triple-zeta basis, in PySCF, 4 runs (23 to 25 atoms): 303 to 427 s each on 32 vCPUs (AMD EPYC, Intel Xeon).", "single points of a molecule or a capped cluster in HSE06-D3(BJ), ωB97M-V, r²SCAN+rVV10, in a triple-zeta basis, in PySCF (2 atoms): 11 s on 8 vCPUs (Intel Xeon).", "search for open lines to the bond with the learned potential PET-MAD and D3(BJ) (82 atoms): 291 s on 16 vCPUs (Intel Xeon).", "search for an intact product with the learned potential PET-MAD and D3(BJ) (82 atoms): 231 s on 16 vCPUs (Intel Xeon)."]}